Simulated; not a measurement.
{"formula": "LaAlSn", "space_group": "I4_1md", "property": "optical response and colour of a metal", "method": {"name": "r²SCAN", "program": "dft", "known_error": "In our tests on 21 metals, its reflectance near 633 nm missed the measured one by 4 percentage points in the median, but by 19 to 28 in copper, TiN and AuAl₂, and in an earlier test by 38 in VN."}, "notes": ["The spectrum is that of independent particles, without local fields or spin–orbit coupling. The free electrons' damping isn't calculated, but taken as 0.1 eV. The transitions between bands are smeared by 0.1 eV, and their lifetimes, which would smooth peaks and dips, are left out.", "A reflectance is a flat surface's at normal incidence, and the colour is that of its mirror reflection in daylight. They and ε are means over polarisations. The film is free-standing and has that mean ε, and the sunlight is AM1.5G. The sphere is far smaller than the wavelength, and a value for a range is a mean over photon energy. The dip is the lowest clear local minimum from 390 to 750 nm, and its place is only rough.", "r²SCAN misplaces the f levels of La, so the transitions from or to them are unreliable."], "caution": "Some of these results are doubtful; see the notes after them.", "structure": {"cell": {"a": 4.543, "c": 15.708}, "sites": [["La", "4a", 0, 0, 0], ["Al", "4a", 0, 0, 0.4163], ["Sn", "4a", 0, 0, 0.5823]], "relaxed_in": "r²SCAN", "starting_structure": "a calculated one from the Alexandria database"}, "values": {"unscreened_plasma_energy_of_free_electrons_eV": null, "polarisation_of_plasmon_and_onset": "none, as they are those of the mean ε", "lowest_plasmon_eV": null, "interband_onset_eV": null, "reflectance_percent": {"450 nm": 46, "550 nm": 42, "633 nm": 44, "650 nm": 46}, "permittivity_at_633_nm": {"ε1": 2.6, "ε2": 13}, "dip_in_reflectance": {"wavelength_nm": 550, "reflectance_percent": 42}, "interband_ε2": {"0.5 eV": 81, "0.75 eV": 45, "1 eV": 31, "1.25 eV": 26, "1.5 eV": 23, "2 eV": 13, "3 eV": 17, "5 eV": 9.8}, "colour_CIELAB": {"L*": 72, "a*": 2, "b*": -4, "C*": 4}, "sunlight_absorbed_by_an_opaque_piece_percent": 47, "daylight_through_a_10_nm_film_percent": 31, "width_of_hyperbolic_range_eV": 0.0, "absorption_of_a_small_sphere_in_water_um2_per_um3": {"400 to 700 nm": 14, "700 to 1350 nm": 6.1}, "mean_interband_ε2_from_800_to_2500_nm": 37}, "ground_state": {"method": "r²SCAN", "program": "dft", "energy_above_hull_meV_per_atom": 0, "magnetic_order": "none"}, "notes_on_the_results": {"notes": ["In this method it is a semimetal, whose few free carriers depend on how the Fermi level is smeared. Their plasma energy comes out about 1.5 eV (1.5 across c and 1.4 along c), which is too rough to count as a value, and the plasmon gets none either.", "Up to 8 eV, the mean ε₂ of the transitions between bands has a local peak of 17 at 3.0 eV. It is already over 1 at 0.3 eV, the lowest energy that is looked at, so no onset is given.", "At 633 nm, depending on the polarisation, it reflects 46% across c and 42% along c, a contrast of 4 points.", "The absorption of a small sphere of it in water has no strong, clear peak between 0.5 and 5 eV, but rises to 55 μm² per μm³ by 5 eV. The sphere's plasmon needs ε₁ near −3.5 and a small ε₂.", "From 1.48 eV to 1.95 eV, ε₁ is negative for one polarisation and positive for another, and that is the widest of several such stretches. But to count as hyperbolic it has to be larger in size than ε₂ in both, and no such range is 0.05 eV wide. Within that stretch it comes nearest at 1.76 eV, where ε is −2.9 + 16i across c and 2.8 + 15i along c.", "The remaining notes are on the crystal's structure and ground state.", "The ground state's bands, in r²SCAN, touch or overlap only slightly, and that functional can close a real gap."]}, "run_times": {"this_property": ["r²SCAN single point with independent-particle optics (6 atoms, 400 k-points, 200-point k-mesh for the optics, 97 bands, k·p interpolation between the k-points): 55 s on 4 vCPUs (AMD EPYC)."]}}